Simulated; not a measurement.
{"formula": "AcGaS3", "space_group": "C2/m", "property": "electric field gradients and quadrupole couplings", "method": {"name": "r²SCAN+rVV10", "program": "dft", "known_error": "In our tests on 74 crystals, 83 quadrupole couplings of various elements lay typically 10% from the measured ones, and within 25% four times in five, though small ones can be far off."}, "notes": ["The gradients are for atoms at rest. Vzz is the tensor's principal value of largest size. A coupling is the size of eQVzz/h, for the isotope's tabulated quadrupole moment Q (Stone, IAEA, INDC(NDS)-0833, 2021). A site's number counts its element's sites in the structure's order.", "We haven't compared a gradient at Ac with measurement, so the known error doesn't cover it.", "The values leave out spin–orbit coupling.", "The remaining notes are on the crystal's structure and ground state.", "The gap in r²SCAN+rVV10 is typically 20 to 30% too narrow, by our tests."], "structure": {"cell": {"a": 12.078, "b": 9.001, "c": 4.492, "beta": 90.76}, "sites": [["Ga", "4g", 0, 0.1782, 0], ["Ac", "4i", 0.2767, 0, 0.2516], ["S", "4i", 0.1018, 0, 0.7535], ["S", "8j", 0.1338, 0.2999, 0.2464]], "relaxed_in": "r²SCAN+rVV10", "starting_structure": "a calculated one from the Alexandria database"}, "values": {"sites": {"Ga": {"Vzz_1e21_V_per_m2": 5.45, "asymmetry": 0.77, "Vzz_axis": "at 83° to its shortest bond (to S)", "isotope": "69Ga", "quadrupole_coupling_size_MHz": 22.6, "highest_NQR_line_MHz": 12.3}, "Ac": {"Vzz_1e21_V_per_m2": 21.9, "asymmetry": 0.53}, "S1": {"Vzz_1e21_V_per_m2": -8.36, "asymmetry": 0.39, "isotope": "33S", "quadrupole_coupling_size_MHz": 14.0, "highest_NQR_line_MHz": 7.2}, "S2": {"Vzz_1e21_V_per_m2": 9.58, "asymmetry": 0.19, "isotope": "33S", "quadrupole_coupling_size_MHz": 16.1, "highest_NQR_line_MHz": 8.08}}}, "ground_state": {"method": "r²SCAN+rVV10", "program": "dft", "energy_above_hull_meV_per_atom": 2, "magnetic_order": "none"}, "notes_on_the_results": {"notes": ["By Löwdin's projections, Ga's p orbital along the axis of Vzz holds 0.54 electrons, and the two across it 0.59 each on average. These counts move charge from anions to cations, so they compare only between sites with like neighbours, and to about 0.03 electron. In our tests an imbalance of under 0.2 electron followed the gradient poorly."]}, "run_times": {"this_property": ["r²SCAN+rVV10 single point with electric field gradients (10 atoms, 150 k-points): 66 s on 4 vCPUs (Intel Xeon).", "r²SCAN+rVV10 single point (10 atoms, 150 k-points): 53 s on 4 vCPUs (Intel Xeon).", "Together these used 7.9 vCPU-minutes."]}}